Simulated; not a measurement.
{"formula": "Sr2BiIrO6", "space_group": "P2_1/c", "property": "altermagnetism and spin splitting", "method": {"name": "r²SCAN", "program": "The DFT code and BoltzTraP2 26.3.1", "known_error": "Its classing of a given order agreed with a second analysis for all 137 antiferromagnets in our tests, and r²SCAN overstated the largest splitting by 40% in the one metal that we set against photoemission (Yang et al., arXiv:2405.12575)."}, "notes": ["These values belong to the calculated collinear order, which may well not be the real one, and another order would have others.", "The remaining notes are on the crystal's structure and ground state.", "Without a U, r²SCAN can turn an insulating oxide or halide with moments into a metal.", "The magnetic orders were compared without spin–orbit coupling, which is strong on Ir, and can change which is lowest.", "r²SCAN can give a metal moments that are too large, or that the real one lacks, and can choose the wrong order."], "structure": {"cell": {"a": 5.813, "b": 5.984, "c": 10.007, "beta": 124.82}, "sites": [["Sr", "4e", 0.2664, 0.049, 0.7507], ["Bi", "2a", 0, 0, 0], ["Ir", "2d", 0.5, 0, 0.5], ["O", "4e", 0.1802, 0.0317, 0.2744], ["O", "4e", 0.2718, 0.6913, 0.0459], ["O", "4e", 0.3683, 0.2262, 0.0547]], "relaxed_in": "r²SCAN", "starting_structure": "a calculated one from the Alexandria database"}, "values": {"is_altermagnet": true, "largest_spin_moment_within_a_sphere_μB": 0.79, "wave_type": "d", "mean_splitting_in_the_top_1_eV_of_filled_states_eV": 0.046, "mean_splitting_in_the_bottom_1_eV_of_empty_states_eV": 0.05, "largest_splitting_in_those_filled_states_eV": 0.246, "largest_spin_polarisation_of_a_current_percent": 46, "is_clearly_below_other_sorts_of_order": null, "best_other_order_less_best_altermagnet_meV_per_magnetic_atom": 4.9}, "ground_state": {"method": "r²SCAN", "program": "dft", "energy_above_hull_meV_per_atom": 42, "magnetic_order": "antiferromagnetic"}, "notes_on_the_results": {"notes": ["In the calculated order, spins are parallel out to 5.81 Å, and opposed in all of the Ir–Ir pairs at 5.83 Å and in all at 5.88 Å. The real crystal's pattern can be another.", "It is an altermagnet, of d-wave type. No translation or inversion takes one spin's atoms to the other's, but a twofold screw rotation does. So the two spins' bands are split, with a sign that changes across two surfaces through Γ. Of the orders that were searched, the best that isn't an altermagnet lies 4.9 meV per Ir higher. That compares the best order of each sort on the structure and k-points of the search's rougher runs, and so leaves out what each gains by relaxing. An order that alternates from cell to cell is no altermagnet. For each of the 7 distinct ways to double the cell, the one that is most like this order was also run, with no atom moved from this order's own relaxed structure. The lowest of those, which alternates across the (100) planes, lies 12 meV per Ir higher. The energy that is given for the best other order counts the lowest of the doubled cells too.", "The splittings leave out spin–orbit coupling, and are between each band and the same band of the other spin at its k-point. A mean splitting is over a mesh of 251 k-points that is skewed to keep off the planes where symmetry allows no splitting. The largest splitting found in the top 1 eV of the filled states is 0.25 eV, between −0.15 and +0.09 eV from the Fermi level, at a point near k = (0.25, 0.2, −0.7). Bands are paired in order of energy, which understates a splitting where they cross. By BoltzTraP2, at 300 K and with one relaxation time for both spins, a current is polarised by up to 46%, one way roughly along [1 1 0] and the other way roughly along [1 −1 0]. Here k is in the reciprocal axes of the conventional cell. Spin–orbit coupling can quench or turn the moments of Ir, so the real order is unsure."]}, "run_times": {"this_property": ["r²SCAN single point with band energies (20 atoms, 300 k-points, bands at 125 k-points, spin-polarised): 73 s on 16 vCPUs (Intel Xeon).", "BoltzTraP2, band interpolation and Boltzmann transport for one spin (20 atoms, 4 bands, 379 irreducible k-points): 3 s on 16 vCPUs (AMD EPYC).", "r²SCAN single point, 8 runs (spin-polarised): from 42 s (20 atoms, 192 k-points) to 99 s (40 atoms, 96 k-points) on 16 vCPUs (AMD EPYC), summing to 8.6 min.", "Together these used 2.6 vCPU-hours."]}}